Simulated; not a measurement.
{"formula": "PbZr3O4F6", "space_group": "Fm-3m", "property": "electric field gradients and quadrupole couplings", "method": {"name": "r²SCAN", "program": "dft", "known_error": "In our tests on 74 crystals, 83 quadrupole couplings of various elements lay typically 10% from the measured ones, and within 25% four times in five, though small ones can be far off."}, "notes": ["The gradients are for atoms at rest. Vzz is the tensor's principal value of largest size. A coupling is the size of eQVzz/h, for the isotope's tabulated quadrupole moment Q (Stone, IAEA, INDC(NDS)-0833, 2021).", "Spin–orbit coupling is left out, which can move the gradients at and beside Pb. In our tests it moved some heavy elements' by next to nothing, and Bi's in Bi₂Se₃ by over half.", "The remaining notes are on the crystal's structure and ground state.", "The gap in r²SCAN is typically 20 to 30% too narrow, by our tests.", "With spin–orbit coupling a gap in r²SCAN is usually too narrow, so it needn't be nearer the real one than the gap without."], "structure": {"cell": {"a": 10.947}, "sites": [["Pb", "8c", 0.25, 0.25, 0.25], ["Zr", "24e", 0.2769, 0, 0], ["O", "32f", 0.3841, 0.3841, 0.3841], ["F", "48h", 0, 0.164, 0.164]], "relaxed_in": "r²SCAN", "starting_structure": "a calculated one from the Materials Project"}, "values": {"sites": {"Pb": {"Vzz_1e21_V_per_m2": 0.0}, "Zr": {"Vzz_1e21_V_per_m2": 4.61, "asymmetry": 0.0, "isotope": "91Zr", "quadrupole_coupling_size_MHz": 19.6, "highest_NQR_line_MHz": 5.89}, "O": {"Vzz_1e21_V_per_m2": 1.09, "asymmetry": 0.0, "Vzz_axis": "along ⟨111⟩", "isotope": "17O", "quadrupole_coupling_size_MHz": 0.673, "highest_NQR_line_MHz": 0.202}, "F": {"Vzz_1e21_V_per_m2": 8.4, "asymmetry": 0.08}}}, "ground_state": {"method": "r²SCAN", "program": "dft", "energy_above_hull_meV_per_atom": 0, "magnetic_order": "none"}, "notes_on_the_results": {"notes": ["Among the atoms of O, Vzz lies along 4 different directions.", "By Löwdin's projections, O's p orbital along the axis of Vzz holds 1.65 electrons, and the two across it 1.66 each on average. These counts move charge from anions to cations, so they compare only between sites with like neighbours, and to about 0.03 electron. In our tests an imbalance of under 0.2 electron followed the gradient poorly."]}, "run_times": {"this_property": ["r²SCAN single point with electric field gradients (28 atoms, 5×5×5 k-mesh): 12 s on 4 vCPUs (AMD EPYC).", "r²SCAN single point (28 atoms, 5×5×5 k-mesh): 18 s on 4 vCPUs (AMD EPYC).", "Together these used 2.0 vCPU-minutes."]}}